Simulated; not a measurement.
{"formula": "Ga3AsTe2Se", "space_group": "Cm", "property": "piezoelectric response", "method": {"name": "r²SCAN+rVV10, from the Berry phases and stresses of strained cells, the Born charges and the vibrations at Γ, at 0 K, with the response to a field in r²SCAN", "program": "dft", "known_error": "In our tests of r²SCAN on three crystals like wurtzite, d₃₃ was 2 to 20% from the measured one, and a soft crystal's coefficients, or those whose electrons' and atoms' parts largely cancel, can be much further off."}, "notes": ["The coefficients are the independent ones of one domain, in Voigt's notation, with x along a and y in the plane of a and b. e is for a held strain, and d for a free crystal. Both change sign in the inverted crystal.", "The values leave out spin–orbit coupling.", "The remaining notes are on the crystal's structure and ground state.", "Without spin–orbit coupling, a narrow gap in r²SCAN+rVV10 of a compound of Sb, Te, Hg or Tl can be too wide as well as too narrow."], "structure": {"cell": {"a": 13.361, "b": 4.065, "c": 7.073, "beta": 99.12}, "sites": [["Ga", "2a", 0, 0, 0], ["Ga", "2a", 0.2358, 0, 0.7912], ["Ga", "2a", 0.4863, 0, 0.527], ["As", "2a", 0.4242, 0, 0.8335], ["Te", "2a", 0.6836, 0, 0.5537], ["Te", "2a", 0.9103, 0, 0.3132], ["Se", "2a", 0.1775, 0, 0.0867]], "relaxed_in": "r²SCAN+rVV10", "starting_structure": "a calculated one, made by putting other elements into a structure from the Materials Project or the Crystallography Open Database and relaxing it with the learned potential PET-OMat"}, "values": {"largest_longitudinal_e_C_per_m2": 0.26, "largest_longitudinal_d_pC_per_N": 3.8, "largest_shear_d_pC_per_N": 6.0, "size_of_hydrostatic_d_pC_per_N": 3.6, "largest_longitudinal_g_mV_m_per_N": 36.4, "largest_thickness_coupling_k2_percent": 0.8, "largest_shear_thickness_coupling_k2_percent": 0.9, "largest_clamped_film_e31f_C_per_m2": 0.12, "largest_harvesting_figure_GPa": 0.13, "e_C_per_m2": {"e11": 0.17, "e12": 0.11, "e13": 0.0, "e15": 0.15, "e24": 0.14, "e26": 0.09, "e31": 0.05, "e32": 0.15, "e33": 0.1, "e35": 0.01}, "d_pC_per_N": {"d11": 2.0, "d12": 0.5, "d13": 0.1, "d15": 5.8, "d24": 3.8, "d26": 3.7, "d31": 0.1, "d32": 1.3, "d33": 0.9, "d35": 0.4}, "elastic_constants_GPa": {"C11": 99.1, "C12": 12.6, "C13": 22.8, "C22": 95.6, "C23": 23.9, "C33": 74.4, "C44": 30.1, "C55": 27.6, "C66": 18.3, "C15": -7.6, "C25": 5.5, "C35": -11.8, "C46": 5.6}}, "ground_state": {"method": "r²SCAN+rVV10", "program": "dft", "energy_above_hull_meV_per_atom": 17, "magnetic_order": "none"}, "notes_on_the_results": {"notes": ["The longitudinal e is largest in size along (x, y, z) = (0.70, 0.55, 0.46), at +0.26 C/m². Of that, +0.24 comes from the electrons with the atoms held, and +0.02 from the atoms' shifts.", "A plate's most nearly longitudinal thickness vibration has a coupling k² of up to 0.8%, with the plate's normal along (x, y, z) = (0.72, 0.46, 0.53). Along it, the static permittivity with the cell held is 12.0, and the stiffness against stretching is 73 GPa. A shear thickness vibration's k² is up to 0.9%, with the normal along (x, y, z) = (−1.00, 0.00, 0.07). Its motion is along (x, y, z) = (0.15, 0.00, 0.99), with an e of 0.17 C/m² in size and a stiffness at zero field of 27.7 GPa. The static permittivity along that normal is 11.9.", "In a film that its substrate holds in the plane, the transverse coefficient e₃₁,f, which is the charge on its faces for a stretch in the plane, is up to 0.12 C/m² in size, with the film's normal along (x, y, z) = (0.43, 0.00, 0.90). With that normal, e₃₁,f is +0.12 C/m² for a stretch along (x, y, z) = (0.00, 1.00, 0.00), against −0.02 for one across that. Of the +0.12, +0.46 comes from the electrons with the atoms held, and −0.34 from the atoms' shifts. The harvesting figure e₃₁,f²/ε is up to 0.13 GPa, with the normal along (x, y, z) = (0.43, 0.00, 0.90), where the film's relative permittivity is 11.5.", "In size, the largest longitudinal d is 3.8 pC/N, along (x, y, z) = (0.78, 0.40, 0.48). The largest voltage coefficient g of a plate with electrodes on its faces, which is d over the free crystal's permittivity, both along its normal, is 36.4 mV m/N, along (x, y, z) = (0.86, 0.00, 0.51). The largest shear coefficient of any cut is 6.0 pC/N in size, with the field along (x, y, z) = (−0.99, 0.00, 0.13), and the shear in a plane that contains the field. The hydrostatic coefficient, which is the polarisation that an equal pressure on all sides gives, is 3.6 pC/N in size."]}, "run_times": {"this_property": ["r²SCAN+rVV10 finite-difference Γ-point phonons with their ground state (7 atoms, 128 k-points): 2.2 min on 16 vCPUs (Intel Xeon).", "r²SCAN DFPT permittivity and Born charges with their ground state (7 atoms, 128 k-points, 363-point k-mesh for the density and further k-points of its own for the field's response): 33 min on 4 vCPUs (AMD EPYC 7571).", "r²SCAN+rVV10 single point with Berry-phase polarisation, 9 runs (7 atoms, 847 k-points): 23 to 61 s each on 16 vCPUs (Intel Xeon), summing to 6.2 min.", "Together these used 4.5 vCPU-hours."]}}